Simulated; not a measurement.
{"formula": "Li4PN3", "space_group": "Cc", "property": "orbital make-up of the electronic states", "method": {"name": "r²SCAN, with Löwdin's projections of the states", "program": "our DFT code", "known_error": "In our tests on 61 crystals, our DFT code and VASP agreed within 0.05 eV on a centre and 1 point on a share nine times in ten, but another choice of orbitals often changes a share by 10 to 60% of itself, and typically moves a centre by 0.1 eV, or by 0.3 for an early metal's d and 0.7 for a metal's p."}, "notes": ["Our DFT code projects the states on free atoms' orbitals, made orthogonal by Löwdin's method, and our own script averages over energy, so counts and shares are approximate.", "A shell's centre is the mean energy of the middle 80% of its filled states, over all its element's atoms, and its marks are the means around their 10% and 90% points. Its count includes its share of the bonds, so a formally empty shell has one too.", "What a shell has below the lowest energy that is counted, as in the 2s bands of N, O and F, is left out, so its count can be short.", "Energies are from the valence-band top, and states are counted down to −12 eV. A shell may have gaps between its marks, so its centre is a mean and needn't be a level. Weight in a distant band can pull a mark far out, and the centre too.", "The shares of the highest filled and the lowest empty state are means over any states that are degenerate with them. Those within 0.3 eV can differ, since a flatter band nearby can outweigh that state.", "The remaining notes are on the crystal's structure and ground state.", "The gap in r²SCAN is typically 20 to 30% too narrow, by our tests."], "caution": "Some of these results are doubtful; see the notes after them.", "structure": {"cell": {"a": 9.819, "b": 5.009, "c": 7.061, "beta": 111.47}, "sites": [["Li", "4a", 0, 0.1501, 0], ["Li", "4a", 0.075, 0.3484, 0.6811], ["Li", "4a", 0.2772, 0.3147, 0.0326], ["Li", "4a", 0.4092, 0.2463, 0.7819], ["P", "4a", 0.244, 0.1572, 0.3741], ["N", "4a", 0.091, 0.0138, 0.3145], ["N", "4a", 0.262, 0.4469, 0.297], ["N", "4a", 0.3884, 0.0113, 0.516]], "relaxed_in": "r²SCAN", "starting_structure": "a calculated one from the Alexandria database"}, "values": {"filled_shells": {"P 3p": {"electrons_per_atom": 1.6, "centre_eV": -4.59, "lower_mark_eV": -5.4, "upper_mark_eV": -3.7}, "N 2p": {"electrons_per_atom": 4.6, "centre_eV": -2.49, "lower_mark_eV": -5.3, "upper_mark_eV": -0.6}}, "shares_within_0.3_eV_of_the_valence_band_top_percent": {"N 2p": 96, "the rest": 4}, "shares_within_0.3_eV_of_the_conduction_band_bottom_percent": {"N 2p": 10, "P 3p": 2, "the rest": 88}, "shares_of_the_highest_filled_state_percent": {"N 2p": 97, "the rest": 3}, "shares_of_the_lowest_empty_state_percent": {"N 2p": 7, "P 3p": 2, "the rest": 91}}, "ground_state": {"method": "r²SCAN", "program": "our DFT code", "energy_above_hull_meV_per_atom": 46, "magnetic_order": "none"}, "notes_on_the_results": {"notes": ["The rest of the states lies in shells that aren't named, such as most elements' outer s, or in no orbital, as between the atoms. At the conduction-band bottom it is so large that the named shells are a poor description. Most metals' empty p shells aren't projected on, so their neighbours' counts and shares take in part of that weight."]}, "run_times": {"this_property": ["Our DFT code, r²SCAN single point with density of states (16 atoms, 144 k-points, 1,521-point k-mesh for the density of states): 22 s on 16 vCPUs (AMD EPYC)."]}}